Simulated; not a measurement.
{"formula": "Fr2CuCr4O14·2H2O", "space_group": "P-1", "property": "electric field gradients and quadrupole couplings", "method": {"name": "r²SCAN+U (U = 3 eV on Cu and 1 eV on Cr)", "program": "dft", "known_error": "In our tests on 74 crystals, none a known magnet or with a U, 83 quadrupole couplings lay typically 10% from the measured ones, but small ones can be far off, and in four salts with nearly degenerate d orbitals Fe's Mössbauer splittings were mostly 1.6 to 3 times too large."}, "notes": ["The gradients are for atoms at rest. Vzz is the tensor's principal value of largest size. A coupling is the size of eQVzz/h, for the isotope's tabulated quadrupole moment Q (Stone, IAEA, INDC(NDS)-0833, 2021). A site's number counts its element's sites in the structure's order.", "We haven't compared a gradient at Fr with measurement, so the known error doesn't cover it.", "The gradients are those of the magnetic state, whose order, uneven filling of the orbitals or slight distortion can give a site a gradient or an asymmetry that the structure's symmetry forbids. Where it makes a site's atoms differ, the largest is given. An NQR line leaves out the hyperfine field of that order, which would split it.", "Our tests had no ²H. Where water or a CH₃, NH₃ or NH₄ group turns, a measured coupling is an average, and can be far smaller.", "The values leave out spin–orbit coupling.", "The remaining notes are on the crystal's structure and ground state.", "Nearly all the compounds of Fr from which the hull is built are copies of like elements' compounds, so a missing competing phase is likelier than usual.", "In our tests on ten oxides and oxychlorides of divalent Cu, the gap in r²SCAN with a U missed measured ones by 0.4 eV on average, and was from 1.0 too narrow to 0.4 too wide.", "r²SCAN+U can choose the wrong magnetic order, or give one to a crystal that really has none."], "caution": "The crystal's structure or ground state is in some doubt; see the notes after the results.", "values": {"sites": {"Fr": {"Vzz_1e21_V_per_m2": -12.3, "asymmetry": 0.76}, "Cu": {"Vzz_1e21_V_per_m2": -19.1, "asymmetry": 0.08, "Vzz_axis": "at 87° to its shortest bond (to O)", "isotope": "63Cu", "quadrupole_coupling_size_MHz": 102, "highest_NQR_line_MHz": 50.8}, "Cr1": {"Vzz_1e21_V_per_m2": 2.52, "asymmetry": 0.35, "isotope": "53Cr", "quadrupole_coupling_size_MHz": 9.13, "highest_NQR_line_MHz": 4.66}, "Cr2": {"Vzz_1e21_V_per_m2": 3.6, "asymmetry": 0.21, "isotope": "53Cr", "quadrupole_coupling_size_MHz": 13.0, "highest_NQR_line_MHz": 6.57}, "O1": {"Vzz_1e21_V_per_m2": 5.12, "asymmetry": 0.68, "isotope": "17O", "quadrupole_coupling_size_MHz": 3.17, "highest_NQR_line_MHz": 0.884}, "O2": {"Vzz_1e21_V_per_m2": -4.32, "asymmetry": 0.78, "isotope": "17O", "quadrupole_coupling_size_MHz": 2.68, "highest_NQR_line_MHz": 0.735}, "O3": {"Vzz_1e21_V_per_m2": -4.21, "asymmetry": 0.53, "isotope": "17O", "quadrupole_coupling_size_MHz": 2.6, "highest_NQR_line_MHz": 0.744}, "O4": {"Vzz_1e21_V_per_m2": -12.9, "asymmetry": 0.62, "isotope": "17O", "quadrupole_coupling_size_MHz": 8.0, "highest_NQR_line_MHz": 2.25}, "O5": {"Vzz_1e21_V_per_m2": -4.77, "asymmetry": 0.56, "isotope": "17O", "quadrupole_coupling_size_MHz": 2.95, "highest_NQR_line_MHz": 0.839}, "O6": {"Vzz_1e21_V_per_m2": -3.51, "asymmetry": 0.65, "isotope": "17O", "quadrupole_coupling_size_MHz": 2.17, "highest_NQR_line_MHz": 0.608}, "O7": {"Vzz_1e21_V_per_m2": -4.78, "asymmetry": 0.54, "isotope": "17O", "quadrupole_coupling_size_MHz": 2.96, "highest_NQR_line_MHz": 0.844}, "O8": {"Vzz_1e21_V_per_m2": 5.95, "asymmetry": 0.7, "isotope": "17O", "quadrupole_coupling_size_MHz": 3.69, "highest_NQR_line_MHz": 1.02}, "H1": {"Vzz_1e21_V_per_m2": 3.1, "asymmetry": 0.12, "isotope": "2H", "quadrupole_coupling_size_MHz": 0.214, "highest_NQR_line_MHz": 0.168}, "H2": {"Vzz_1e21_V_per_m2": 3.47, "asymmetry": 0.13, "isotope": "2H", "quadrupole_coupling_size_MHz": 0.24, "highest_NQR_line_MHz": 0.187}}}, "structure": {"cell": {"a": 7.614, "b": 7.798, "c": 7.916, "alpha": 93.35, "beta": 117.85, "gamma": 97.71}, "sites": [["Fr", "2i", 0.2745, 0.6724, 0.7527], ["Cu", "1a", 0, 0, 0], ["Cr", "2i", 0.2524, 0.1598, 0.4743], ["Cr", "2i", 0.2939, 0.6439, 0.2483], ["O", "2i", 0.0935, 0.1471, 0.2424], ["O", "2i", 0.117, 0.5746, 0.2952], ["O", "2i", 0.1559, 0.2385, 0.598], ["O", "2i", 0.1835, 0.1623, 0.9466], ["O", "2i", 0.248, 0.8103, 0.1343], ["O", "2i", 0.3001, 0.9738, 0.5297], ["O", "2i", 0.3218, 0.4921, 0.1182], ["O", "2i", 0.4783, 0.2985, 0.5289], ["H", "2i", 0.215, 0.2823, 0.0137], ["H", "2i", 0.1441, 0.1755, 0.8118]], "relaxed_in": "r²SCAN+U (U = 3 eV on Cu and 1 eV on Cr)", "starting_structure": "a guess, made by putting other elements into another crystal's structure, with its cell estimated from like compounds, by learned potentials and a fit to DFT's volumes"}, "ground_state": {"method": "r²SCAN+U", "program": "dft", "energy_above_hull_meV_per_atom": 0, "magnetic_order": "ferromagnetic", "kind_of_order_is_decided_in_this_method": false}, "notes_on_the_results": {"notes": ["By Löwdin's projections, Cu's d orbitals hold 9.19 electrons, and dxy + dx²−y² − (dxz + dyz)/2 − dz² is −0.71, with z along the axis of Vzz. These counts move charge from anions to cations, so they compare only between sites with like neighbours, and to about 0.03 electron. A positive imbalance makes Vzz more positive, but uneven p orbitals, which aren't counted, often outweigh it.", "The remaining notes are on the crystal's structure and ground state.", "The crystal's relaxation moved far from the starting structure.", "The magnetic order is undecided, since the lowest states are too close to rank with confidence. The spins lie 7.6 Å or more apart and hardly couple, so they would be paramagnetic at all but the lowest temperatures.", "The electrons with a U may settle in several states, and this is the lowest that a search found in this cell."]}, "run_times": {"this_property": ["r²SCAN+U single point with electric field gradients (27 atoms, 120 k-points, spin-polarised): 45 s on 16 vCPUs (AMD EPYC).", "r²SCAN+U single point (27 atoms, 120 k-points, spin-polarised): 54 s on 16 vCPUs (AMD EPYC).", "Together these used 26 vCPU-minutes."]}}